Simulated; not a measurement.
{"formula": "Zn2Sn2As3P", "space_group": "C2", "property": "dielectric response", "method": {"name": "r²SCAN perturbation theory for the field, and r²SCAN+rVV10 finite displacements for the vibrations, at 0 K", "program": "dft", "known_error": "In our tests against measurements, in r²SCAN, electronic permittivities of main-group and closed-shell compounds were typically 4% too high (65 crystals), and static ones under 20 were 4% off (85, mostly measured at room temperature)."}, "notes": ["In our tests on crystals that have gaps under 1.5 eV and no Pb or Bi, the electronic permittivity was up to 40% off.", "The indices and the reflectance, at normal incidence, hold well below the gap and above the vibrations, and the polarisability is by Clausius and Mossotti's relation. A single permittivity is a mean over directions, and the single index and the reflectance follow from the mean electronic permittivity. The principal indices are listed lowest first, and the birefringence is their spread.", "Tensors have x along a and y in the plane of a and b, and a Born tensor is that of the atom at its site's listed position, with a row for each direction of the field. An element's sites are numbered in the structure's order.", "The listed frequencies are harmonic, at Γ and transverse, with each degenerate set given once. Stability away from Γ wasn't calculated.", "The static permittivity is for a cell that keeps its shape, so it leaves out any part from a piezoelectric strain.", "The values leave out spin–orbit coupling."], "caution": "Some of these results are doubtful; see the notes after them.", "structure": {"cell": {"a": 12.963, "b": 5.793, "c": 5.776, "beta": 116.41}, "sites": [["Zn", "4c", 0.1207, 0, 0.8608], ["Sn", "4c", 0.1243, 0.4877, 0.3778], ["As", "2a", 0, 0.7659, 0], ["As", "4c", 0.25, 0.7416, 0.7769], ["P", "2b", 0, 0.2249, 0.5]], "relaxed_in": "r²SCAN+rVV10", "starting_structure": "a calculated one from the Open Quantum Materials Database"}, "values": {"static_permittivity": 14.8, "electronic_permittivity": 12.6, "ionic_permittivity": 2.15, "refractive_index": 3.55, "principal_refractive_indices": [3.52, 3.554, 3.591], "birefringence": 0.071, "reflectance_below_the_gap": 0.315, "electronic_polarisability_Å3_per_formula_unit": 36.9, "static_permittivity_tensor": [[15.1, 0, -0.1], [0, 14.7, 0], [-0.1, 0, 14.6]], "electronic_permittivity_tensor": [[12.9, 0, -0.1], [0, 12.6, 0], [-0.1, 0, 12.4]], "born_charges_e": [{"site": "Zn", "mean": 1.82, "tensor": [[1.85, -0.05, -0.04], [0.12, 1.84, -0.14], [-0.02, 0.24, 1.78]]}, {"site": "Sn", "mean": 2.41, "tensor": [[2.49, 0.2, 0.1], [-0.13, 2.35, 0.35], [0.06, -0.39, 2.4]]}, {"site": "As1", "mean": -1.99, "tensor": [[-2.13, 0, 0.26], [0, -1.89, 0], [0.13, 0, -1.96]]}, {"site": "As2", "mean": -2.03, "tensor": [[-2.02, 0.17, -0.18], [0.05, -2.11, 0], [-0.15, 0.11, -1.96]]}, {"site": "P", "mean": -2.43, "tensor": [[-2.53, 0, -0.02], [0, -2.27, 0], [0.07, 0, -2.48]]}], "infrared_active_frequencies_cm-1": [68, 68, 86, 91, 94, 100, 168, 170, 196, 199, 200, 214, 227, 230, 232, 232, 235, 236, 322, 324, 327], "permittivity_that_each_adds": [0.0, 0.0, 0.04, 0.0, 0.0, 0.01, 0.04, 0.01, 0.01, 0.03, 0.02, 0.01, 0.12, 0.36, 0.08, 0.22, 0.27, 0.33, 0.21, 0.18, 0.21], "other_optical_frequencies_cm-1": [], "highest_polar_longitudinal_frequency_cm-1": 336}, "ground_state": {"method": "r²SCAN+rVV10", "program": "dft", "energy_above_hull_meV_per_atom": 2, "magnetic_order": "none"}, "notes_on_the_results": {"notes": ["The least direct gap is only 0.57 eV in r²SCAN, whose gaps are usually too narrow, so the electronic permittivity and the figures that follow from it may be too large. In our tests r²SCAN's ε∞ was 7% above measurement in GaAs, but 29% in Cu₂O, whose band edge has d states.", "Of the 2.15 that the ions add to the mean permittivity, 0.36 comes from the vibration at 230 cm⁻¹ (kinetic energy 61% As, 28% Sn and 10% Zn), 0.33 from that at 236 cm⁻¹ (62% As, 23% Zn and 15% Sn) and 0.27 from that at 235 cm⁻¹ (64% As, 22% Sn and 13% Zn). The lowest vibration that adds 0.1 or more is at 227 cm⁻¹ (60% As and 40% Zn), and adds 0.12. The polar vibrations' mean frequency, weighted by what each adds and taken over inverse squares, is 249 cm⁻¹. That leaves out those under 170 cm⁻¹, which together add only 0.10.", "The lowest optical vibration's kinetic energy is 37% Sn, 30% As and 30% Zn, and the highest one's 87% P and 12% Sn.", "The remaining notes are on the crystal's structure and ground state.", "At its size, the gap in r²SCAN+rVV10 is typically 20 to 40% too narrow, by our tests, and can be under half the real one."]}, "run_times": {"this_property": ["r²SCAN+rVV10 finite-difference Γ-point phonons with their ground state (8 atoms, 200 k-points): 15 min on 16 vCPUs (Intel Xeon).", "r²SCAN DFPT permittivity and Born charges with their ground state (8 atoms, 200 k-points, 6,240-point non-uniform k-mesh for the field's response in a reduced basis): 62 min on 32 vCPUs (Intel Xeon).", "Together these used 37 vCPU-hours."]}}